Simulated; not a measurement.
{"formula": "ZnSe", "space_group": "P6_3mc", "property": "refractive index and optical absorption", "method": {"name": "r²SCAN by independent particles, moved to HSE06's gap, without excitons, local fields, phonons or spin–orbit coupling", "program": "dft", "known_error": "In our tests on 54 crystals with direct gaps over 1.2 eV, it missed the refractive index measured below the gap by 3% on average, while Abbe numbers were about a quarter too high, and absorption near the edge was often only half the measured."}, "notes": ["The onsets share the error of HSE06's gap. In our tests on 150 semiconductors to which it gave 1 to 4 eV, HSE06 missed the measured gap by 0.3 eV on average, and was up to about 1 eV too narrow in ionic ones.", "The remaining notes are on the crystal's structure and ground state.", "A crystal with this formula and space group has been made, but this one began from another, predicted structure, and needn't have the same arrangement of atoms.", "The gap in r²SCAN is typically 20 to 30% too narrow, by our tests."], "caution": "Some of these results are doubtful; see the notes after them.", "values": {"refractive_index_at_long_wavelengths": 2.45, "electronic_permittivity": 6.02, "refractive_index_at_589_nm": 2.62, "birefringence_at_long_wavelengths": 0.008, "birefringence_at_589_nm": 0.006, "abbe_number": null, "onset_of_direct_absorption_at_1_per_μm_eV": 2.48, "onset_above_band_gap_eV": 0.04, "onset_of_direct_absorption_at_10_per_μm_eV": 3.84, "direct_absorption_at_589_nm_per_μm": 0, "efficiency_of_an_ideal_solar_cell_0.5_μm_thick_by_direct_absorption_percent": 12.6}, "measured": ["Measured on ZnSe (F-43m): electronic permittivity 5.9.", "Measured on ZnSe (zincblende, F-43m): electronic permittivity 6.1.", "Measured on ZnSe (F-43m): refractive index 2.62.", "Measured on ZnSe (F-43m): refractive index 2.4 (infrared).", "Measured on ZnSe (F-43m): refractive index 2.4 (mean value)."], "structure": {"cell": {"a": 4.004, "c": 13.112}, "sites": [["Zn", "2a", 0, 0, 0], ["Zn", "2b", "1/3", "2/3", 0.2498], ["Se", "2a", 0, 0, 0.187], ["Se", "2b", "1/3", "2/3", 0.4374]], "relaxed_in": "r²SCAN", "starting_structure": "a calculated one from the Alexandria database"}, "ground_state": {"method": "r²SCAN", "program": "dft", "energy_above_hull_meV_per_atom": 0, "magnetic_order": "none"}, "notes_on_the_results": {"notes": ["Every transition is moved up by 0.55 eV, which makes the least direct gap 2.44 eV, as in HSE06. That is also its band gap.", "The transition across r²SCAN's least direct gap, at Γ, is allowed: its Kane energy 2|p|²/m is 8.53 eV, as a mean over polarisations (13 across c and 0.00 along c). That is summed over the 2 transitions within about 0.03 eV of the lowest. Another strong transition lies only 0.04 eV higher, and isn't counted.", "The polarisations' onsets lie close together: their spread, from where one reaches 1 per μm to where all do, is 0.04 eV.", "Up to 9 eV, the mean ε₂, smoothed, has peaks of 12 at 6.5 eV and 8.7 at 8.1 eV.", "The mean index rises by 0.1992 from 656 to 486 nm, for an Abbe number of 8.1, which doesn't count, since the crystal absorbs at or near those wavelengths.", "Sunlight (AM1.5G) offers 7.0 mA/cm² above the band gap of 2.44 eV, of which a film 500 nm thick on a mirror, with no reflection at its front, absorbs 6.4. With only the radiative loss of a perfect absorber with that gap, a film's efficiency would be 12.6%.", "Spin–orbit coupling, which is left out, narrows the least direct gap by 0.14 eV, and may move the onsets by as much."]}, "run_times": {"this_property": ["HSE06 single point (8 atoms, 72 k-points): 15 s on 16 vCPUs (AMD EPYC).", "r²SCAN single point with independent-particle optics, 2 runs (8 atoms, 147 k-points): 22 s (1 k-point for the optics, 15 empty bands) and 4.2 min (35 empty bands) on 4 vCPUs (AMD EPYC).", "Together these used 22 vCPU-minutes."]}}